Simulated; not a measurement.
{"formula": "CsFeScF6", "space_group": "C2", "property": "band gap", "method": {"name": "HSE06, without phonons or spin–orbit coupling", "program": "dft", "known_error": "In our tests on 44 magnetic insulators of 3d metals, HSE06 missed the measured gap, mostly an edge of absorption, by 0.7 eV on average, and was usually too wide."}, "notes": ["The least direct gap is taken within one spin.", "Excitations within a partly filled d shell can absorb light far below this gap.", "Coordinates of k are in the reciprocal axes of the conventional cell.", "The remaining notes are on the crystal's structure and ground state.", "r²SCAN+U can choose the wrong magnetic order, or give one to a crystal that really has none.", "With a U, an order of the d orbitals can distort a crystal far more than it really does."], "caution": "The crystal's structure or ground state is in some doubt; see the notes after the results.", "structure": {"cell": {"a": 5.521, "b": 9.734, "c": 6.412, "beta": 90.16}, "sites": [["Cs", "2a", 0, 0, 0], ["Fe", "2b", 0, 0.3345, 0.5], ["Sc", "2b", 0, 0.6662, 0.5], ["F", "4c", 0.1056, 0.5024, 0.3252], ["F", "4c", 0.184, 0.7987, 0.3194], ["F", "4c", 0.1928, 0.19, 0.3298]], "relaxed_in": "r²SCAN+U (U = 2.5 eV on Fe)", "starting_structure": "a calculated one from the Alexandria database"}, "values": {"band_gap_eV": 4.09, "gap_type": "between opposite spins", "valence_top_at": "zone-boundary point k = (0, 1, 0)", "conduction_bottom_at": "Γ", "least_direct_gap_eV": 4.17, "least_direct_gap_at": "Γ", "sizes_of_the_largest_moments_within_atomic_spheres_μB": {"Fe": 3.5}}, "ground_state": {"method": "r²SCAN+U", "program": "dft", "energy_above_hull_meV_per_atom": 33, "band_gap_eV": 3.45, "magnetic_order": "ferromagnetic", "kind_of_order_is_decided_in_this_method": false}, "notes_on_the_results": {"notes": ["The valence top is in the minority spin, and the conduction bottom in the other.", "The remaining notes are on the crystal's structure and ground state.", "The crystal's relaxation began in space group P312 with 9 atoms in the primitive cell, and didn't keep that symmetry.", "The magnetic order is undecided, since the lowest states are too close to rank with confidence."]}, "run_times": {"this_property": ["HSE06 single point with band energies (9 atoms, 36 k-points, bands at 6 k-points, spin-polarised): 28 s on 16 vCPUs (AMD EPYC)."]}}